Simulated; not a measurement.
{"title": "COF₂ breaking its C–F bond, on bare InP(110)", "sort": "an etchant's dissociation", "process": "chemical etching, by neutral molecules or atoms in a vacuum, with no ions, light or solvent", "equation": "the surface + COF₂(g) → COF (on 1 P) + F (on 1 In)", "notation": "A star marks an atom that is bound to the rest of the solid, a dot a dangling bond, and (g) one molecule or atom in the gas.", "surface": "bare InP(110).", "molecules": ["COF₂, carbonyl fluoride"], "series": [{"series": "A molecule breaks one of its bonds on a bare surface (the surface: bare InP(110))", "what_changes": "the etchant", "here": "COF₂"}, {"series": "A molecule breaks one of its bonds on a bare surface (the etchant: COF₂)", "what_changes": "the surface and its site", "here": "bare InP(110)"}], "method": {"slab": "The slab was cut from the bulk crystal, with 5 atomic layers and a bare, relaxed back. The lowest 2 are held. For this record DFT relaxed all but the 24 held atoms of the slab's 60 (In₃₀P₃₀), in a periodic cell of 12.49 by 11.77 Å at 90° (1.47 nm²) that is 25 Å high.", "dft": "Plane-wave PAW DFT, with a cutoff of 570 eV (around which the plane waves fade out), a 2×2 mesh of k-points shifted from Γ by 0.5 and 0.5 of a step, Gaussian smearing of 0.01 eV and a dipole correction. Each gas is one molecule in a box, at the same cutoff. Structures were converged on r²SCAN+rVV10's own forces, to 0.03 eV/Å unless a doubt says otherwise, by our optimiser, in which a learned potential only chooses the next point. Each energy is then a single point with a search for lower electronic states, magnetic ones included. The values in HSE06-D3(BJ), rev-vdW-DF2, RPBE and ωB97M-V are such single points on r²SCAN+rVV10's structures, and not those methods' own minima or saddles. RPBE has no dispersion term, so can put a state that dispersion binds, as it does a large adsorbed molecule, far too high.", "search": "Paths were searched with the potential PET-MAD (PET-MAD-S 1.6, learned from r²SCAN without spin), with D3(BJ) added. From 4 choices of reacting atoms it relaxed 112 poses with the bonds half made, tried to climb from 16 of them to saddles, and drove the bonds from 10 other starts, and found 11 paths, repeats included. The choices were of these sorts: with only F drawn to In; with F drawn to In and C to P; with F drawn to In and C to In. 5 of the lowest paths were then tried in DFT. Each saddle has a negative curvature in DFT, and was followed down on both sides. A lower path, or another reaction altogether, may exist. Any barrier between the gas and the path's start wasn't searched for in DFT. Beside those counts, a second search from 38 new starts, with another learned potential, offered DFT two further paths. The lowest product was sought from poses of the whole gas, and then by 440 relaxations in another learned potential, with the fragments set down at random sites or as in like cases' products. DFT relaxed 4 of the forms that those searches gave. The times that are listed leave out those searches' runs on the potentials. ", "zero_point_terms": "They are harmonic, from the vibrations of 12 atoms at and around the reacting bonds, with all the others held.", "warnings": "The optimiser's points go through the program's interface for dynamics, which can warn of a trajectory's energy whenever the search jumps to an unrelated structure. A real change of electronic state at a given structure shows against its single point, and is then listed as a doubt."}, "known_errors": ["This sort of step hasn't been checked against measurements. Where 17 saddles from the same search were set against experiments, mostly for small molecules on silicon and metals, r²SCAN+rVV10's energy from the gas was off by 0.38 eV on average (70% of their mean size), and too low in 16.", "In a random 44 steps with a whole barrier, a harder search from another seed moved that by a mean 0.04 eV (3%), and lowered no highest saddle by over 0.05 eV, but in two it found only a barrier 0.3 or 0.5 eV (5 or 48%) higher. Of eight with a partial or stray path, it lowered one by 1.05 eV (75% of those barriers' mean). Of 11 with no barrier, it gave a saddle in one. ", "Energies are electronic ones, extrapolated to no smearing, with no zero-point, thermal or entropy terms and no spin–orbit coupling. They hold for this slab and coverage, and the slab's size wasn't varied for this case.", "The usual search tries only some starts, at nearby pairs of sites, so for a dissociation it can miss a much easier route, such as an attack from another side or by a farther atom."], "reacting_bonds": {"mechanism_searched": "One C–F bond parts. The halves were drawn towards open atoms of the surface, but are free to end anywhere, or to part further.", "site_and_mechanism": "with F drawn to In and C to P", "bonds_to_break": ["F63–C61"], "pairs_that_the_search_drew_together": ["In49–F63", "P56–C61"]}, "outcome": "Two saddles were found on the path. The lowest product found with no other bond of the gas parted is another form of COF (on 1 P) + F (on 1 In). ", "values": [{"quantity": "barrier", "definition": "The energy of saddle 1 less that of the path's start. It's the path's largest rise from a minimum to a later saddle.", "eV": {"r²SCAN+rVV10": 0.09, "HSE06-D3(BJ)": 0.17, "rev-vdW-DF2": 0.05, "RPBE": 0.17, "ωB97M-V": 0.25}, "agreement": "The slab's 4 methods with dispersion span 0.20 eV.", "zero_point_term_to_add_eV": {"r²SCAN+rVV10": -0.03}}, {"quantity": "saddle's energy from the gas", "definition": "The energy of saddle 1 less that of the reactants apart. It's negative where the saddle lies below the gas's level.", "eV": {"r²SCAN+rVV10": -0.47, "HSE06-D3(BJ)": -0.33, "rev-vdW-DF2": -0.35, "RPBE": 0.21, "ωB97M-V": -0.32}, "agreement": "The slab's 4 methods with dispersion agree on the sign, and span 0.15 eV, or 32% of r²SCAN+rVV10's value. RPBE, without dispersion, has the opposite sign to r²SCAN+rVV10.", "zero_point_term_to_add_eV": {"r²SCAN+rVV10": 0.0}}, {"quantity": "reverse barrier", "definition": "The energy of saddle 1 less that of the path's end. It's the largest such rise on the way back from the path's end.", "eV": {"r²SCAN+rVV10": 0.63, "HSE06-D3(BJ)": 0.58, "rev-vdW-DF2": 0.68, "RPBE": 0.7, "ωB97M-V": 0.71}, "agreement": "The slab's 4 methods with dispersion span 0.13 eV, or 21% of r²SCAN+rVV10's value.", "zero_point_term_to_add_eV": {"r²SCAN+rVV10": 0.02}}, {"quantity": "largest rise", "definition": "Each method's own largest rise from one state to a later one, between the reactants and the products, among the states that it calculated. In r²SCAN+rVV10 it's from the path's start to saddle 1.", "eV": {"r²SCAN+rVV10": 0.09, "HSE06-D3(BJ)": 0.17, "rev-vdW-DF2": 0.05, "RPBE": 0.21, "ωB97M-V": 0.25}, "agreement": "The slab's 4 methods with dispersion span 0.20 eV.", "zero_point_term_to_add_eV": {"r²SCAN+rVV10": -0.03}}, {"quantity": "adsorption energy", "definition": "The energy of the path's start less that of the reactants apart. It's negative where the gas binds, before it reacts. Only places near the reacting sites were searched.", "eV": {"r²SCAN+rVV10": -0.56, "HSE06-D3(BJ)": -0.5, "rev-vdW-DF2": -0.4, "RPBE": 0.04, "ωB97M-V": -0.57}, "agreement": "The slab's 4 methods with dispersion agree on the sign, and span 0.17 eV, or 30% of r²SCAN+rVV10's value. RPBE, without dispersion, has the opposite sign to r²SCAN+rVV10.", "zero_point_term_to_add_eV": {"r²SCAN+rVV10": 0.03}}, {"quantity": "reaction energy", "definition": "The energy of the path's end less that of the reactants apart. It's negative where the step releases energy. The product is the minimum in which this path ends, and may not be the lowest.", "eV": {"r²SCAN+rVV10": -1.1, "HSE06-D3(BJ)": -0.91, "rev-vdW-DF2": -1.02, "RPBE": -0.49, "ωB97M-V": -1.03}, "agreement": "The slab's 4 methods with dispersion agree on the sign, and span 0.19 eV, or 17% of r²SCAN+rVV10's value. RPBE, without dispersion, has the same sign as r²SCAN+rVV10.", "zero_point_term_to_add_eV": {"r²SCAN+rVV10": -0.02}}, {"quantity": "reaction energy to the lowest product found", "definition": "The energy of the same bond's splitting, to the lowest product of a separate search over sites and conformers, which a learned potential proposed and DFT relaxed. No path to that product is given. This case's series take this value. In it C61 is bonded to O62, F64 and P55; F63 is bonded to In49.", "eV": {"r²SCAN+rVV10": -1.35, "HSE06-D3(BJ)": -1.19, "rev-vdW-DF2": -1.26, "RPBE": -0.74, "ωB97M-V": -1.33}, "agreement": "The slab's 4 methods with dispersion agree on the sign, and span 0.16 eV, or 12% of r²SCAN+rVV10's value. RPBE, without dispersion, has the same sign as r²SCAN+rVV10."}], "rate_constants": {"about": "log₁₀ of rates in s⁻¹ over one saddle at one site, by harmonic transition-state theory. Each takes its method's energies, and r²SCAN+rVV10's quantum vibrations of the atoms that the zero-point terms cover, with those under 50 cm⁻¹ raised to that. The spread is that of the methods with dispersion. It isn't the whole error, since tunnelling, other paths, anharmonic motion and the other atoms' entropy are left out. None is given where a barrier is too low for the theory, or from a molecule that the method binds by under 3kT. They haven't been checked against measurements, and aren't rates of growth or etching.", "tables": [{"of": "From the gas over saddle 1. It's for a free site and an ideal gas at 1 Torr, and holds while adsorbed molecules mostly desorb again. None is given where they would mostly fill the site.", "rates": [{"celsius": 250, "log10_per_second": {"r²SCAN+rVV10": null, "HSE06-D3(BJ)": 3.8, "rev-vdW-DF2": 4.0, "RPBE": -1.3, "ωB97M-V": 3.7}}, {"celsius": 600, "log10_per_second": {"r²SCAN+rVV10": 3.7, "HSE06-D3(BJ)": 2.9, "rev-vdW-DF2": 3.0, "RPBE": -0.2, "ωB97M-V": 2.9}, "spread_in_decades": 0.8}]}, {"of": "From the path's start over saddle 1. The molecule can desorb instead, so this doesn't rank gases by how readily they react.", "rates": [{"celsius": 25, "log10_per_second": {"r²SCAN+rVV10": 10.7, "HSE06-D3(BJ)": 9.4, "rev-vdW-DF2": null, "RPBE": null, "ωB97M-V": 8.0}}, {"celsius": 250, "log10_per_second": {"r²SCAN+rVV10": 11.1, "HSE06-D3(BJ)": 10.4, "rev-vdW-DF2": null, "RPBE": null, "ωB97M-V": 9.6}}, {"celsius": 600, "log10_per_second": {"r²SCAN+rVV10": 11.4, "HSE06-D3(BJ)": 11.0, "rev-vdW-DF2": null, "RPBE": null, "ωB97M-V": 10.5}}]}, {"of": "Backwards from the path's end over saddle 1.", "rates": [{"celsius": 25, "log10_per_second": {"r²SCAN+rVV10": 1.1, "HSE06-D3(BJ)": 1.9, "rev-vdW-DF2": 0.3, "RPBE": -0.1, "ωB97M-V": -0.4}, "spread_in_decades": 2.3}, {"celsius": 250, "log10_per_second": {"r²SCAN+rVV10": 5.8, "HSE06-D3(BJ)": 6.2, "rev-vdW-DF2": 5.3, "RPBE": 5.1, "ωB97M-V": 4.9}, "spread_in_decades": 1.3}, {"celsius": 600, "log10_per_second": {"r²SCAN+rVV10": 8.2, "HSE06-D3(BJ)": 8.5, "rev-vdW-DF2": 7.9, "RPBE": 7.8, "ωB97M-V": 7.7}, "spread_in_decades": 0.8}]}]}, "states": {"about": "All of these are r²SCAN+rVV10's, unless a key names another method. An atom's number is its place in the cell, and a bonded neighbour is any atom within about 1.3 times the sum of the covalent radii, which at a saddle can be a mere contact. Energies count from the surface before the step, with any arriving gas far away. An imaginary wavenumber is from DFT's curvature along a direction that the optimiser's model gave, so its size is a lower limit. Stiff vibrations are the harmonic ones above 1300 cm⁻¹, of the atoms around the reacting bonds alone. A slab's gap and edges are those of the whole thin slab at its k-points, surface states and underside included, so they aren't the material's own. Those points omit Γ, so they can overstate even the slab's gap, and serve only to compare states. Where a molecule has no bound empty level, its LUMO is a state of its box. The dipole is the whole cell's, and is positive where its positive end is on top.", "in_order": [{"state": "the surface before the step", "is": "a minimum", "bonded_neighbours_Å": {"In49": "P59 2.51, P55 2.51, P43 2.52", "P56": "In52 2.51, In50 2.51, In39 2.56"}, "bader_charges_e": {"In49": 0.87, "P56": -0.82}, "gap_eV": {"r²SCAN+rVV10": 1.87, "HSE06-D3(BJ)": 2.25}, "band_edges_from_the_vacuum_eV": {"r²SCAN+rVV10": {"highest_filled": -5.66, "lowest_empty": -3.79}, "HSE06-D3(BJ)": {"highest_filled": -5.86, "lowest_empty": -3.61}}, "dipole_e_Å": 0.0}, {"state": "the arriving gas", "is": "a molecule of COF₂", "lengths_Å": {"F63–C61": 1.32}, "stiff_vibrations_per_cm": [1957], "bonded_neighbours_Å": {"C61": "O62 1.17, F64 1.32, F63 1.32", "F63": "C61 1.32"}, "bader_charges_e": {"C61": 2.49, "F63": -0.65}, "homo_lumo_gap_eV": {"r²SCAN+rVV10": 7.52, "HSE06-D3(BJ)": 9.08}}, {"state": "the path's start", "is": "a minimum", "energy_eV": -0.56, "lengths_Å": {"F63–C61": 1.3, "In49–F63": 3.74, "P56–C61": 3.27}, "stiff_vibrations_per_cm": [1864], "bonded_neighbours_Å": {"In49": "P55 2.50, P59 2.51, P43 2.52", "P56": "In52 2.51, In50 2.51, In39 2.57", "C61": "O62 1.19, F64 1.30, F63 1.30", "F63": "C61 1.30"}, "bader_charges_e": {"In49": 0.87, "P56": -0.87, "C61": 2.53, "F63": -0.67, "sum over the atoms from the gas": -0.04}, "gap_eV": {"r²SCAN+rVV10": 1.88, "HSE06-D3(BJ)": 2.26}, "dipole_e_Å": 0.25, "other_bonds_since_the_reactants": "In51–O62 formed"}, {"state": "saddle 1", "is": "a saddle", "energy_eV": -0.47, "lengths_Å": {"F63–C61": 1.34, "In49–F63": 3.21, "P56–C61": 2.62}, "imaginary_wavenumber_per_cm": 103, "stiff_vibrations_per_cm": [1711], "bonded_neighbours_Å": {"In49": "P55 2.50, P59 2.51, P43 2.53", "P56": "In52 2.52, In50 2.53, In39 2.57", "C61": "O62 1.21, F64 1.32, F63 1.34", "F63": "C61 1.34"}, "bader_charges_e": {"In49": 0.89, "P56": -0.82, "C61": 2.35, "F63": -0.68, "sum over the atoms from the gas": -0.25}, "gap_eV": {"r²SCAN+rVV10": 1.88, "HSE06-D3(BJ)": 2.27}, "dipole_e_Å": 0.03, "other_bonds_since_the_reactants": "In51–O62 formed"}, {"state": "intermediate 1", "is": "a minimum", "energy_eV": -0.72, "lengths_Å": {"F63–C61": 1.44, "In49–F63": 2.86, "P56–C61": 2.0}, "stiff_vibrations_per_cm": [1381], "bonded_neighbours_Å": {"In49": "P55 2.49, P59 2.53, P43 2.53", "P56": "C61 2.00, In52 2.55, In50 2.58, In39 2.58", "C61": "O62 1.26, F64 1.37, F63 1.44, P56 2.00", "F63": "C61 1.44"}, "bader_charges_e": {"In49": 0.94, "P56": -0.46, "C61": 1.74, "F63": -0.67, "sum over the atoms from the gas": -0.89}, "gap_eV": {"r²SCAN+rVV10": 1.83, "HSE06-D3(BJ)": 2.23}, "dipole_e_Å": -0.22, "other_bonds_since_the_reactants": "In51–O62 formed"}, {"state": "saddle 2", "is": "a saddle", "energy_eV": -0.68, "lengths_Å": {"F63–C61": 1.64, "In49–F63": 2.4, "P56–C61": 1.96}, "imaginary_wavenumber_per_cm": 142, "stiff_vibrations_per_cm": [1510], "bonded_neighbours_Å": {"In49": "F63 2.40, P55 2.51, P43 2.53, P59 2.57", "P56": "C61 1.96, In52 2.57, In50 2.58, In39 2.59", "C61": "O62 1.23, F64 1.36, F63 1.64, P56 1.96", "F63": "C61 1.64, In49 2.40"}, "bader_charges_e": {"In49": 1.04, "P56": -0.37, "C61": 1.58, "F63": -0.66, "sum over the atoms from the gas": -1.05}, "gap_eV": {"r²SCAN+rVV10": 1.85, "HSE06-D3(BJ)": 2.25}, "dipole_e_Å": -0.19, "other_bonds_since_the_reactants": "In51–O62 formed"}, {"state": "the path's end", "is": "a minimum", "energy_eV": -1.1, "lengths_Å": {"F63–C61": 2.78, "In49–F63": 2.01, "P56–C61": 1.86}, "stiff_vibrations_per_cm": [1780], "bonded_neighbours_Å": {"In49": "F63 2.01, P55 2.55, P59 2.56, P43 2.58", "P56": "C61 1.86, In50 2.59, In52 2.60, In39 2.62", "C61": "O62 1.19, F64 1.34, P56 1.86", "F63": "In49 2.01"}, "bader_charges_e": {"In49": 1.21, "P56": -0.14, "C61": 1.25, "F63": -0.77, "sum over the atoms from the gas": -1.38}, "gap_eV": {"r²SCAN+rVV10": 1.83, "HSE06-D3(BJ)": 2.24}, "dipole_e_Å": -0.27}]}, "structures": {"about": "Positions in Å of the reacting groups and the atoms that hold them, with the vacuum along +z. The minima and saddles are r²SCAN+rVV10's. The slab is periodic in its plane, so two bonded atoms may be printed a cell apart.", "the path's start": "In39 6.25 -2.95 12.52; P43 4.16 -1.48 12.47; In49 4.15 0.43 14.13; In50 4.15 -5.47 14.12; In51 8.30 0.34 14.21; In52 8.35 -5.48 14.12; P55 6.23 1.66 14.77; P56 6.26 -4.24 14.74; P59 2.07 1.66 14.78; C61 7.32 -1.83 16.69; O62 8.17 -1.37 16.01; F63 6.08 -1.43 16.74; F64 7.50 -2.77 17.58", "saddle 1": "In39 6.26 -2.93 12.45; P43 4.17 -1.47 12.47; In49 4.15 0.42 14.15; In50 4.14 -5.45 14.14; In51 8.24 0.23 14.26; In52 8.42 -5.48 14.12; P55 6.22 1.66 14.78; P56 6.30 -4.24 14.66; P59 2.05 1.65 14.79; C61 6.79 -2.19 16.22; O62 7.75 -1.64 15.75; F63 5.55 -1.70 16.11; F64 6.85 -2.91 17.32", "saddle 2": "In39 6.25 -2.85 12.25; P43 4.14 -1.47 12.35; In49 4.26 0.14 14.29; In50 4.02 -5.40 14.18; In51 8.18 0.08 14.33; In52 8.49 -5.43 14.15; P55 6.24 1.59 14.83; P56 6.27 -4.17 14.48; P59 2.14 1.49 14.83; C61 6.47 -2.62 15.65; O62 7.43 -1.85 15.48; F63 5.05 -1.85 15.38; F64 6.23 -3.02 16.92", "the path's end": "In39 6.22 -2.82 12.33; P43 4.15 -1.42 12.43; In49 4.18 0.13 14.49; In50 3.92 -5.54 14.17; In51 8.26 0.34 14.24; In52 8.57 -5.56 14.07; P55 6.22 1.62 14.84; P56 6.25 -4.43 14.40; P59 2.12 1.61 14.83; C61 6.51 -3.18 15.75; O62 7.25 -2.24 15.70; F63 4.30 -1.50 15.67; F64 5.86 -3.49 16.87"}, "run_times": ["search for the step's paths with the learned potential PET-MAD and D3(BJ) (64 atoms): 945 s on 16 vCPUs (Intel Xeon).", "starts for a second search with the learned potential PET-MAD and D3(BJ) (64 atoms): 153 s on 8 vCPUs (AMD EPYC).", "searches for saddles and their ends with a learned potential, and not DFT (64 atoms): 102 s on one shared H100.", "single points on a second search's paths with the learned potential PET-MAD and D3(BJ) (64 atoms): 43 s on 4 vCPUs (Intel Xeon).", "r²SCAN+rVV10 relaxation, with the learned potential PET-MAD choosing the steps, 9 runs (60 to 64 atoms): 49 to 251 s each on 16 vCPUs (AMD EPYC, AMD EPYC 9755, Intel Xeon).", "r²SCAN+rVV10 single point, with a search for lower electronic states, 14 runs (60 to 64 atoms): 73 to 356 s each on 16 vCPUs (AMD EPYC, AMD EPYC 9755, Intel Xeon).", "r²SCAN+rVV10 relaxation of a molecule in the DFT code, with the learned potential PET-MAD choosing the steps (4 atoms): 18 s on 8 vCPUs (AMD EPYC).", "r²SCAN+rVV10 single point of a molecule in the DFT code, with a search for lower electronic states (4 atoms): 19 s on 8 vCPUs (AMD EPYC).", "r²SCAN+rVV10 search for saddles and their ends in the DFT code, with the learned potential PET-MAD choosing the steps (64 atoms): 1,593 s on 16 vCPUs (Intel Xeon).", "rev-vdW-DF2 single point, with a search for lower electronic states, 2 runs (60 to 64 atoms): 58 to 144 s each on 16 vCPUs (AMD EPYC, AMD EPYC 9755).", "RPBE single point, with a search for lower electronic states, 2 runs (60 to 64 atoms): 44 to 106 s each on 16 vCPUs (AMD EPYC, AMD EPYC 9755).", "HSE06-D3(BJ) single point, with a search for lower electronic states, 2 runs (60 to 64 atoms): 26 to 28 s each on one H100.", "ωB97M-V single point, with a search for lower electronic states (64 atoms): 76 s on one H100.", "rev-vdW-DF2 single point of a molecule in the DFT code, with a search for lower electronic states (4 atoms): 10 s on 8 vCPUs (AMD EPYC).", "RPBE single point of a molecule in the DFT code, with a search for lower electronic states (4 atoms): 6 s on 8 vCPUs (AMD EPYC).", "HSE06-D3(BJ) single point of a molecule in the DFT code, with a search for lower electronic states (4 atoms): 17 s on 8 vCPUs (AMD EPYC).", "ωB97M-V single point of a molecule in the DFT code, with a search for lower electronic states (4 atoms): 43 s on 8 vCPUs (AMD EPYC).", "ωB97M-V single point, with a search for lower electronic states (60 atoms): 61 s on one H200.", "rev-vdW-DF2 single points on 3 structures in the DFT code, with a search for lower electronic states (64 atoms): 225 s on 16 vCPUs (AMD EPYC).", "RPBE single points on 3 structures in the DFT code, with a search for lower electronic states (64 atoms): 244 s on 16 vCPUs (AMD EPYC).", "HSE06-D3(BJ) single points on 3 structures in the DFT code, with a search for lower electronic states (64 atoms): 59 s on one H100.", "ωB97M-V single points on 3 structures in the DFT code, with a search for lower electronic states (64 atoms): 204 s on one H100.", "r²SCAN+rVV10 force constants by finite differences in the DFT code, 6 runs (60 to 64 atoms): 472 to 2,252 s each on 16 vCPUs (AMD EPYC, Intel Xeon).", "r²SCAN+rVV10 force constants by finite differences in the DFT code (4 atoms): 56 s on 8 vCPUs (AMD EPYC).", "r²SCAN+rVV10 search for a saddle and its ends in the DFT code, with the learned potential PET-MAD choosing the steps, 2 runs (64 atoms): 348 to 682 s each on 16 vCPUs (AMD EPYC, Intel Xeon).", "rev-vdW-DF2 single points on 5 structures in the DFT code, with a search for lower electronic states (64 atoms): 649 s on 16 vCPUs (Intel Xeon).", "RPBE single points on 5 structures in the DFT code, with a search for lower electronic states (64 atoms): 533 s on 16 vCPUs (Intel Xeon).", "HSE06-D3(BJ) single points on 5 structures in the DFT code, with a search for lower electronic states (64 atoms): 108 s on one H100.", "ωB97M-V single points on 5 structures in the DFT code, with a search for lower electronic states (64 atoms): 386 s on one H100."]}